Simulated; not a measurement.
{"formula": "La8Co4In", "space_group": "C2/m", "property": "magnetic ordering temperature, exchange couplings and magnons", "method": {"name": "r²SCAN linear response, with a classical Monte Carlo", "program": "The DFT code and UppASD 6.0.2"}, "notes": ["The spins are turned slightly, with all the electrons free to relax, and the energy is mapped on E = −Σ J e·e over pairs of unit vectors, so a positive J favours parallel spins.", "The Curie–Weiss temperature is much rougher than an ordering temperature, and can have the wrong sign where couplings compete.", "A coupling's neighbours are the number of such pairs that an atom of its first site has, on average.", "An element's sites are numbered as they come in the structure.", "The remaining notes are on the crystal's structure and ground state.", "r²SCAN puts the magnetic metals Cr, Fe and Co too low in energy beside many of their compounds, so one that has been made can seem unstable, most of all where that element is among its competing phases.", "r²SCAN can give a metal moments that are too large, or that the real one lacks, and can choose the wrong order."], "caution": "Some of these results are doubtful; see the notes after them.", "structure": {"cell": {"a": 16.939, "b": 4.512, "c": 12.201, "beta": 129.18}, "sites": [["La", "4i", 0.0506, 0, 0.6961], ["La", "4i", 0.3201, 0, 0.9577], ["La", "4i", 0.3064, 0, 0.38], ["La", "4i", 0.4006, 0, 0.7241], ["Co", "4i", 0.1763, 0, 0.4721], ["Co", "4i", 0.3683, 0, 0.1958], ["In", "2a", 0, 0, 0]], "relaxed_in": "r²SCAN", "starting_structure": "a calculated one from the Alexandria database"}, "values": {"curie_temperature_K": 105, "mean_field_temperature_K": 191, "curie_weiss_temperature_K": 191, "model_keeps_the_order": true, "magnon_bandwidth_meV": 221, "mean_spins_by_hirshfeld_partitioning_μB": {"Co1": 0.87}, "chief_couplings": [{"pair": "Co1–Co1", "distance_Å": 3.11, "neighbours": 2, "J_meV": 19.3}, {"pair": "Co1–Co1", "distance_Å": 4.51, "neighbours": 2, "J_meV": -3.2}, {"pair": "Co1–Co1", "distance_Å": 7.1, "neighbours": 2, "J_meV": 2.9}, {"pair": "Co1–Co1", "distance_Å": 9.02, "neighbours": 2, "J_meV": 2.9}, {"pair": "Co1–Co1", "distance_Å": 9.02, "neighbours": 1, "J_meV": 1.6}, {"pair": "Co1–Co1", "distance_Å": 10.84, "neighbours": 4, "J_meV": -0.45}]}, "ground_state": {"method": "r²SCAN", "program": "dft", "energy_above_hull_meV_per_atom": 110, "magnetic_order": "ferromagnetic", "kind_of_order_is_decided_in_this_method": false}, "notes_on_the_results": {"notes": ["In this calculation it is a metal. The moments on La3 (0.28 μB) and La4 (0.25 μB) count as induced, and not as spins. Induced moments are by Hirshfeld's partitioning. The spins of Co1 are given the atoms' own moments, by Hirshfeld's partitioning, since the DFT code's figure for the moment that turns with each is much smaller, or of the other sign. The magnons depend on that choice, and are rough.", "All of one atom's couplings add up to: Co1 +49.3 meV. The model fades them out between 12 and 24 Å, and each sum is of the faded ones, though the chief couplings are given whole.", "In the model this order is stable against every small turn, so no spiral, canting or other order lies lower.", "Moments this small change their size as they turn, which the model leaves out, so the temperatures may be wrong by a factor of two or more.", "The magnons are from linear spin-wave theory without anisotropy, and the stiffness D of ħω = Dq² is 1240 meV Å², the geometric mean of three principal values that run from 270 to 3300. That is an exchange stiffness A of 0.76 pJ/m. The stiffness is for the crystal's own net moment, which is 0.32 times the sum of the model's spins. With the two so far apart, neither stiffness is given as a value. The higher magnons would be broadened by the electrons' spin flips. The model holds these small moments at a fixed size, so its magnons may be far off.", "The response is on a k-mesh of 288 points, with a smearing of 0.1 eV.", "A metal's distant couplings converge slowly. In our test on 142 metals of up to 16 atoms, by the force theorem, a k-mesh 1.5 times as fine, with the couplings faded out by 36 Å, changed the mean-field temperature by a median 1%. It changed those stiffnesses and magnon speeds that we would give as values by a median 3%, and one in ten by over 14%, and it reversed the order's stability against small turns in 9 of the metals.", "The remaining notes are on the crystal's structure and ground state.", "The crystal's relaxation moved far from the starting structure.", "The magnetic order is undecided, since the lowest states are too close to rank with confidence."]}, "run_times": {"this_property": ["r²SCAN single point (13 atoms, 40 k-points, spin-polarised, light settings): 34 s on 4 vCPUs (Intel Xeon).", "r²SCAN single point with exchange couplings (13 atoms, 288 k-points, spin-polarised): 9.8 min on 16 vCPUs (Intel Xeon).", "UppASD, classical Heisenberg Monte Carlo temperature scan with the model's ground state and spin waves (2 spins and 315 couplings per cell, supercells of some thousands of spins): 7.6 min on 2 vCPUs (AMD EPYC).", "Together these used 2.9 vCPU-hours."]}}